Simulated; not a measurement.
{"formula": "MgHfMoO6", "space_group": "P4_2nm", "property": "dielectric response", "method": {"name": "r²SCAN perturbation theory, at 0 K", "program": "dft", "known_error": "In our tests against measurements, in r²SCAN, electronic permittivities over 5, in transition metals' compounds, were typically 16% too high (12 crystals)."}, "notes": ["The indices and the reflectance, at normal incidence, hold well below the gap and above the vibrations, and the polarisability is by Clausius and Mossotti's relation. A single permittivity is a mean over directions, and the single index and the reflectance follow from the mean electronic permittivity. The principal indices are listed lowest first, and the birefringence is their spread.", "Tensors have x along a and y in the plane of a and b, and a Born tensor is that of the atom at its site's listed position, with a row for each direction of the field. An element's sites are numbered in the structure's order.", "The listed frequencies are harmonic, at Γ and transverse, with each degenerate set given once, and a negative one is imaginary. Stability away from Γ wasn't calculated.", "The values leave out spin–orbit coupling.", "The remaining notes are on the crystal's structure and ground state.", "The gap in r²SCAN is typically 20 to 30% too narrow, by our tests."], "caution": "Some of these results are doubtful; see the notes after them.", "values": {"static_permittivity": null, "electronic_permittivity": 5.37, "ionic_permittivity": null, "refractive_index": 2.32, "principal_refractive_indices": [2.293, 2.293, 2.363], "birefringence": 0.07, "reflectance_below_the_gap": 0.158, "electronic_polarisability_Å3_per_formula_unit": 14.6, "static_permittivity_tensor": null, "electronic_permittivity_tensor": [[5.26, 0, 0], [0, 5.26, 0], [0, 0, 5.58]], "born_charges_e": [{"site": "Mg", "mean": 2.47, "tensor": [[2.4, -0.25, 0], [-0.25, 2.4, 0], [0, 0, 2.62]]}, {"site": "Hf", "mean": 6.19, "tensor": [[5.98, -0.73, 0], [-0.73, 5.98, 0], [0, 0, 6.6]]}, {"site": "Mo", "mean": 7.99, "tensor": [[7.72, -0.7, 0], [-0.7, 7.72, 0], [0, 0, 8.53]]}, {"site": "O1", "mean": -2.57, "tensor": [[-1.84, -0.59, 0.49], [-0.59, -1.84, 0.49], [0.47, 0.47, -4.03]]}, {"site": "O2", "mean": -2.9, "tensor": [[-2.93, -1.59, -1.28], [-1.59, -2.93, -1.28], [-0.94, -0.94, -2.85]]}, {"site": "O3", "mean": -2.85, "tensor": [[-3.28, -1.97, 0.7], [-1.97, -3.28, 0.7], [0.69, 0.69, -2.0]]}], "infrared_active_frequencies_cm-1": [-7, 142, 155, 219, 224, 263, 292, 298, 333, 336, 380, 399, 423, 453, 462, 502, 527, 535, 586, 614, 670, 836], "permittivity_that_each_adds": null, "other_optical_frequencies_cm-1": [128, 130, 189, 221, 242, 319, 359, 406, 419, 433, 526, 586, 647, 764, 855], "highest_polar_longitudinal_frequency_cm-1": 850}, "structure": {"cell": {"a": 4.736, "c": 9.207}, "sites": [["Mg", "2a", 0, 0, 0], ["Hf", "2a", 0, 0, 0.3319], ["Mo", "2a", 0, 0, 0.6672], ["O", "4c", 0.1904, 0.1904, 0.5139], ["O", "4c", 0.1921, 0.1921, 0.8217], ["O", "4c", 0.2119, 0.2119, 0.1702]], "relaxed_in": "r²SCAN", "starting_structure": "a calculated one from the Alexandria database"}, "ground_state": {"method": "r²SCAN", "program": "dft", "energy_above_hull_meV_per_atom": 98, "magnetic_order": "none"}, "notes_on_the_results": {"notes": ["The static permittivity is too unsure to count as a result. A polar vibration, at 7i cm⁻¹, is too near zero to tell whether the crystal would distort, since for such a vibration a real frequency under 20 cm⁻¹ can't be told from an imaginary one. From the electrons and the real vibrations alone, the static permittivity would be 38.1 in the plane of a and b and 34.6 along c, with a mean of 36.9. That leaves out a polar vibration that came out imaginary or at zero, so a real crystal's value may be far higher for a field along that vibration's dipole.", "The lowest optical vibration's kinetic energy is 70% Hf and 28% Mo, and the highest one's 98% O."]}, "run_times": {"this_property": ["r²SCAN DFPT Γ-point phonons, permittivity and Born charges with their ground state (18 atoms, 64 k-points, further k-points of its own for the field's response): 77 s on 16 vCPUs (Intel Xeon).", "r²SCAN DFPT Γ-point phonons with their ground state (18 atoms, 294 k-points): 3.0 min on 16 vCPUs (AMD EPYC).", "Together these used 69 vCPU-minutes."]}}